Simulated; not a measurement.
{"formula": "NdTe2", "space_group": "P4/nmm", "property": "relaxed structure and ground state", "method": {"name": "B3LYP", "program": "our DFT code", "in_general": "The crystal is relaxed with density functional theory in our DFT code, a plane-wave PAW code, using B3LYP, a hybrid functional that was fitted to molecules, with a fifth of exact exchange, with spin. DFT starts from a learned potential's guess (PET-MAD or PET-OMat) where that lies near the starting structure, and from the starting structure too where the guess goes far. A few collinear magnetic orders are tried wherever a moment survives, and the relaxation keeps the starting symmetry unless such an order lowers it. All this is at 0 K, for perfectly ordered crystals, without zero-point energy, spin–orbit coupling, a Hubbard U or long-range dispersion forces. Here r²SCAN relaxes each crystal first and searches its magnetic orders. B3LYP then relaxes it again on a coarser k-mesh, and its energy is corrected to the usual mesh by the change that r²SCAN shows between the two. In HSE06, where we tested it, that leaves an error of about 2 meV per atom in an insulator, and up to 20 in a metal. Where both functionals give a crystal no moments and a gap of over 0.15 eV, and r²SCAN shows that the coarser mesh displaces its structure, that is corrected in the same way.", "caveats": ["Holding 4f in the core can leave false steps in formation energy against La and Lu, which keep it in the valence. We haven't measured them in B3LYP. A frozen 4f shell overstates the lanthanides' contraction. In our r²SCAN tests against measured cells, insulators' volumes were typically 2% too large with Pr or Nd and 1 to 2% too small with Dy to Tm, against 0.5% too large with Y, La or Lu.", "Our PAW files hold the 4f electrons of Nd in the core, as those of a trivalent ion, so its 4f moments and levels are left out unless a method treats that shell by name."]}, "notes": ["Nd is calculated as trivalent, with its 4f electrons held in the core, so their moment and levels are left out. Its PAW file is pslibrary's, regenerated by Quantum ESPRESSO 7.5's atomic code with an added f projector that was set by agreement with VASP.", "Holding 4f in the core can leave false steps in formation energy against La and Lu, which keep it in the valence. We haven't measured them in B3LYP. A frozen 4f shell overstates the lanthanides' contraction. In our r²SCAN tests against measured cells, insulators' volumes were typically 2% too large with Pr or Nd and 1 to 2% too small with Dy to Tm, against 0.5% too large with Y, La or Lu.", "B3LYP began from r²SCAN's result, and ran on a coarser k-mesh. Its energy is corrected to the usual mesh by the change that r²SCAN shows between the two, which in a metal leaves it uncertain by 5 to 20 meV per atom."], "values": {"volume_Å3_per_atom": 32.49, "density_g_per_cm3": 6.81, "formation_energy_eV_per_atom": -1.378, "band_gap_eV": 0.0, "magnetic_order_without_4f_moments": "none"}, "structure": {"origin_choice": 2, "cell": {"a": 4.578, "c": 9.303}, "sites": [["Nd", "2c", 0.25, 0.25, 0.2723], ["Te", "2a", 0.75, 0.25, 0], ["Te", "2c", 0.25, 0.25, 0.629]], "relaxed_in": "B3LYP", "starting_structure": "a calculated one from the Materials Project", "before_relaxation": {"space_group": "P4/nmm", "origin_choice": 2, "cell": {"a": 4.514, "c": 9.171}, "sites": [["Nd", "2c", 0.25, 0.25, 0.2721], ["Te", "2a", 0.75, 0.25, 0], ["Te", "2c", 0.25, 0.25, 0.6297]]}}, "notes_on_the_results": {"notes": ["Relaxed NdTe₂: space group P4/nmm, 6 atoms in the primitive cell, 32.49 Å³ per atom, 6.81 g/cm³", "Neighbours: Nd has 9 Te (1 at 3.32, 4 at 3.36 and 4 at 3.41 Å). Te1 has 4 Te at 3.24 Å and 4 Nd at 3.41 Å. Te2 has 5 Nd (1 at 3.32 and 4 at 3.36 Å).", "Formation energy: −1.378 eV per atom, from double hcp Nd (space group P6_3/mmc) and trigonal Te (space group P3_121).", "Magnetism: no moments. Nd's 4f moment is left out, since its 4f electrons are held in the core. No lower state with moments came from a search in r²SCAN.", "r²SCAN had relaxed the crystal to 31.13 Å³ per atom.", "Band gap (B3LYP): none, so it is a metal."]}, "run_times": {"this_calculation": ["The learned potential PET-OMat, first guess at the structure, which DFT may not use (6 atoms): 10 s on 4 vCPUs (AMD EPYC).", "Our DFT code, r²SCAN single point, 7 runs (6 atoms): from 5 s (192 k-points, light settings) to 9 s (486 k-points) on 4 vCPUs (AMD EPYC), summing to 48 s.", "Our DFT code, r²SCAN relaxation (6 atoms, 196 k-points, 6 steps): 12 s on 4 vCPUs (AMD EPYC).", "Our DFT code, r²SCAN relaxation (6 atoms, 486 k-points, 4 steps): 7 s on 16 vCPUs (Intel Xeon).", "Our DFT code, B3LYP relaxation (6 atoms, 64 k-points, 5 steps): 3.0 min on 16 vCPUs (Intel Xeon).", "Together these used 54 vCPU-minutes."]}}